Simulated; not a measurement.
{"formula": "LaHfFe10", "space_group": "Pmmm", "property": "magnetic ground state among collinear orders", "method": {"name": "r²SCAN", "program": "dft", "known_error": "On metals of V to Ni other than oxides and halides in our tests, it told rightly whether a magnet has a net moment or is an antiferromagnet in 82 of 96, made strong magnets' net moments 14% too large on average, and gave moments to 13 of 22 that have no magnetic order. Its competing phases and elements may have used any of our builds. Put on one zero, their energies agreed within 0.13 meV per atom in nine of ten, but about one magnetic run in fifty ended in another state."}, "notes": ["The moments are spins alone, and a site's is that within a sphere whose radius is about 0.4 of its atom's shortest bond.", "A label such as Fe1 counts that element's sites, in the structure's order.", "The values with spin–orbit coupling rest on a further run, with no atom moved and the spins started along c. All the others leave it out.", "Moments that are too large can reverse the polarisation's sign, as they do in iron.", "r²SCAN puts the magnetic metals Cr, Fe and Co too low in energy beside many of their compounds, so one that has been made can seem unstable, most of all where that element is among its competing phases.", "In our tests r²SCAN made most magnetic metals' net moments too large, a few by over half. A weak moment can be several times too large, and even a large one may not be real."], "caution": "Some of these results are doubtful; see the notes after them.", "values": {"magnetic_order": "ferrimagnetic", "kind_of_order_is_decided_in_this_method": true, "net_moment_μB_per_formula_unit": 23.63, "magnetisation_T": 1.57, "site_moments_μB": {"La": -0.31, "Hf": -0.53, "Fe1": 2.57, "Fe2": 2.79, "Fe3": 2.64, "Fe4": 2.66, "Fe5": 2.69}, "spin_polarisation_at_fermi_level_percent": -55, "with_spin_orbit": {"sizes_of_spin_moments_μB": {"La": 0.3, "Hf": 0.53, "Fe": {"from": 2.59, "to": 2.79}}, "net_spin_moment_μB_per_formula_unit": 23.76}, "without_it_on_the_same_k_points": {"sizes_of_spin_moments_μB": {"La": 0.31, "Hf": 0.53, "Fe": {"from": 2.59, "to": 2.79}}, "net_spin_moment_μB_per_formula_unit": 23.77}, "list_of_orders": [{"order": "parallel spins on Fe1, Fe2, Fe3, Fe4 and Fe5 with Hf opposed", "energy_meV_per_magnetic_atom": 0}, {"order": "spins opposed in none of the Fe1–Fe5 pairs at 2.44 Å, none of the Fe5–Fe5 pairs at 2.43 Å, none of the Fe1–Fe3 pairs at 2.44 Å and all of the Fe2–Fe4 pairs at 2.54 Å", "energy_meV_per_magnetic_atom": 85}, {"order": "spins opposed in half of the Fe1–Fe5 pairs at 2.44 Å, none of the Fe5–Fe5 pairs at 2.43 Å, half of the Fe1–Fe3 pairs at 2.44 Å and half of the Fe2–Fe4 pairs at 2.54 Å", "energy_meV_per_magnetic_atom": 110}, {"order": "spins opposed in all of the Fe1–Fe5 pairs at 2.44 Å, none of the Fe5–Fe5 pairs at 2.43 Å, all of the Fe1–Fe3 pairs at 2.44 Å and none of the Fe2–Fe4 pairs at 2.54 Å", "energy_meV_per_magnetic_atom": 118}]}, "structure": {"cell": {"a": 4.004, "b": 4.992, "c": 8.802}, "sites": [["La", "1a", 0, 0, 0], ["Hf", "1g", 0, 0.5, 0.5], ["Fe", "1d", 0.5, 0, 0.5], ["Fe", "1f", 0.5, 0.5, 0], ["Fe", "2q", 0, 0, 0.3418], ["Fe", "2r", 0, 0.5, 0.1779], ["Fe", "4v", 0.5, 0.2562, 0.2645]], "relaxed_in": "r²SCAN", "starting_structure": "a guess, made by putting other elements into a structure that a learned potential had relaxed, and scaling its cell"}, "ground_state": {"method": "r²SCAN", "program": "dft", "energy_above_hull_meV_per_atom": 135}, "notes_on_the_results": {"notes": ["By their coarse meshes of k-points, the list's energies can be several meV off.", "The polarisation is averaged over about 0.1 eV, and is negative since it favours the minority spin.", "This is the lowest state found from 37 collinear starts. The list's distances and energies, per Fe, are from rougher runs with fewer k-points, on the structure relaxed from parallel spins. With the two compared states relaxed and with the full k-points, the best other state whose large spins aren't parallel lies 82 meV per Fe higher. The list leaves out further states, from +118 up."]}}